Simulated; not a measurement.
{"formula": "BaSrIn2", "space_group": "Pmm2", "property": "plasma frequency and Fermi velocity", "method": {"name": "r²SCAN", "program": "The DFT code and BoltzTraP2 26.3.1", "known_error": "In our tests on 28 metals, its plasma frequencies missed the measured ones by 13% in the median and were mostly too high, most of all in the magnets Fe and FeSn, at 1.7 and 2.6 times the measured."}, "notes": ["BoltzTraP2 interpolated the bands from 250 irreducible k-points. The sums over the Fermi surface are at 300 K, without spin–orbit coupling. The plasma frequency is Drude's, unscreened. All electrons are taken to have one mean free path λ, which isn't calculated. Correlations that make electrons heavier are left out."], "caution": "The crystal's structure or ground state is in some doubt; see the notes after the results.", "values": {"plasma_frequency_eV": 3.66, "rms_fermi_velocity_1e5_m_per_s": 6.38, "resistivity_times_mean_free_path_1e-16_ohm_m2": 24.6, "lowest_plasma_frequency_eV": 2.43, "highest_plasma_frequency_eV": 5.22, "resistivity_times_mean_free_path_along_best_axis_1e-16_ohm_m2": 12.7, "resistivity_times_mean_free_path_along_worst_axis_1e-16_ohm_m2": 52.0}, "structure": {"cell": {"a": 4.143, "b": 5.55, "c": 6.149}, "sites": [["Ba", "1a", 0, 0, 0], ["Sr", "1b", 0, 0.5, 0.413], ["In", "1c", 0.5, 0, 0.5263], ["In", "1d", 0.5, 0.5, 0.8647]], "relaxed_in": "r²SCAN", "starting_structure": "a calculated one from the Alexandria database"}, "ground_state": {"method": "r²SCAN", "program": "dft", "energy_above_hull_meV_per_atom": 45, "magnetic_order": "none"}, "notes_on_the_results": {"notes": ["The plasma frequency is 5.22 eV along a, 2.65 along b and 2.43 along c, with a root mean square of 3.66. On their own k-mesh, these sums have 0.45 states per eV and atom at the Fermi level.", "The resistivity times λ is 12.7 × 10⁻¹⁶ Ω m² along a, 41.5 along b and 52.0 along c, with a harmonic mean of 24.6.", "The remaining notes are on the crystal's structure and ground state.", "Another structure of this formula, one from Alexandria in space group P4/mmm, lies 16 meV per atom below the crystal."]}, "run_times": {"this_property": ["r²SCAN single point with band energies, 3 runs (4 atoms, 336 k-points): from 18 s (bands at 96 k-points) to 35 s (bands at 320 k-points) on 4 vCPUs (Intel Xeon), summing to 78 s.", "BoltzTraP2, band interpolation and Boltzmann transport, 2 runs (4 atoms): 6 s (3 bands, 96 irreducible k-points) and 8 s (4 bands, 250 irreducible k-points) on 4 vCPUs (AMD EPYC).", "Together these used 6.1 vCPU-minutes."]}}